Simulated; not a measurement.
{"material": "Zn₀.₃₇₅Cd₀.₆₂₅S₀.₆₈₇₅Se₀.₃₁₂₅/In₀.₂₅Ga₀.₇₅P₀.₅₆₂₅Sb₀.₄₃₇₅ on Zn₀.₅₆₂₅Mg₀.₄₃₇₅Se(110)", "family": "junctions between semiconductors of different families", "design": {"substrate": "Zn0.5625Mg0.4375Se", "face": "110", "first": "Zn0.375Cd0.625S0.6875Se0.3125", "second": "In0.25Ga0.75P0.5625Sb0.4375"}, "method": "VASP, version 6.6.1. Each layer is strained to the substrate's lattice and relaxed in r²SCAN+rVV10, an alloy as one quasirandom cell of 32 atoms. Its band edges are HSE06's, plus the shift that spin–orbit coupling gives the valence edge at Γ in r²SCAN. An alloy's conduction edge is the centre of its lowest valley, by our own unfolding of the cell's states. A cubic alloy's valence edge comes from the centre of its cell's three top levels, which our own code splits again by the standard three-band formula, with the parent crystals' calculated splitting under that strain and the cell's own strength of spin–orbit coupling. A superlattice of the two, of 24 to 128 atoms and relaxed in r²SCAN, lines them up by the electrostatic potential at its inner atoms. Our own optimiser moves the atoms, and a step whose electrons don't converge is discarded and repeated with another algorithm.", "check_against_measurements": {"summary": "Against 14 measured junctions between families, the barrier for holes missed by 0.38 eV on average and by up to 0.75. Ten have germanium or its tin alloy as one side, six of them from one laboratory, and all ten steps came out too large in size. Only two join a III–V to a II–VI, and both came out about 0.2 eV too small. The other two, with silicon and copper chloride, came out 0.6 eV too small, and silicon-rich layers were left out of these rules after that was seen. Ten were measured on (001), where the offset depends on the interface's make-up, and all were calculated on (110). Barriers for electrons missed by 0.34 on average, their changes were no better than predicting none, and the gaps weren't scored.", "properties": {"barrier for holes": {"bar": "missed, with values 0.38 eV off on average against a bar of 0.34, though its error in a change is 0.17 where predicting no change has 0.49", "least_change_taken_as_resolved": "0.65 eV"}}, "failed": {"barrier for electrons": "an error in a change of 0.34 eV, against a bar of 0.17 and 0.33 for predicting no change"}}, "no_result": "The superlattice's relaxation did not settle.", "run_times": ["r²SCAN+rVV10 relaxation of a strained layer in VASP, 2 runs (32 atoms): 1,865 to 2,046 s each on 16 vCPUs (AMD EPYC, Intel Xeon).", "r²SCAN and HSE06 levels of a strained layer in VASP, 2 runs (32 atoms): 1,588 to 3,174 s each on 16 vCPUs (AMD EPYC, Intel Xeon).", "r²SCAN levels of a strained layer, without and with spin–orbit coupling, in VASP, 2 runs (32 atoms): 884 to 918 s each on 16 vCPUs (AMD EPYC, Intel Xeon).", "r²SCAN relaxation of the superlattice in VASP (128 atoms): 4,363 s on 60 vCPUs (AMD EPYC)."]}